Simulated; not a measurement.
{"formula": "CuIn5", "space_group": "I4/mcm", "property": "relaxed structure and formation energy", "method": {"name": "r²SCAN", "program": "dft", "known_error": "On alloys and other crystals with few anions or none in our tests, it missed measured formation enthalpies by 0.05 eV per atom and volumes by 1.5% on average. Its competing phases and elements may have used any of our builds. Put on one zero, their energies agreed within 0.13 meV per atom in nine of ten, but about one magnetic run in fifty ended in another state."}, "notes": ["A learned potential took the relaxation's first steps, and DFT finished it. No distortion of lower symmetry was looked for, except any that an order of spins or orbitals brings, so the crystal may be unstable against one.", "The hull is built from a list of measured and predicted phases of these elements, in the same method. Most of those were relaxed by a learned potential and then loosely by DFT, which in a few left the potential's cell as it was.", "In our tests the cohesive energies of 22 transition metals missed by 0.4 eV per atom on average, and a compound carries its elements' errors in proportion.", "A label such as In1 counts that element's sites, in the structure's order.", "The formation energy is relative to fcc Cu and tetragonal In.", "Our list of phases has no other structure of this formula, so none was compared."], "structure": {"cell": {"a": 7.006, "c": 11.401}, "sites": [["Cu", "4a", 0, 0, 0.25], ["In", "4c", 0, 0, 0], ["In", "16l", 0.1542, 0.6542, 0.1421]], "relaxed_in": "r²SCAN", "before_relaxation": {"source": "a calculated one from the Alexandria database", "space_group": "I4/mcm", "cell": {"a": 6.973, "c": 12.101}, "sites": [["Cu", "4a", 0, 0, 0.25], ["In", "4c", 0, 0, 0], ["In", "16l", 0.1561, 0.6561, 0.1428]]}}, "values": {"formation_energy_eV_per_atom": 0.014, "energy_above_hull_meV_per_atom": 63, "cohesive_energy_eV_per_atom": 2.63, "band_gap_eV": 0.0, "states_at_fermi_level_per_eV_per_atom": null, "unenhanced_sommerfeld_coefficient_mJ_per_K2_per_mol_of_atoms": null, "density_g_per_cm3": 7.57, "volume_Å3_per_atom": 23.32, "magnetic_order": "none", "dimensions_of_bonding": 3, "is_polar": false, "nearest_neighbours_Å": {"Cu–In": 2.85}, "neighbours": {"Cu": "10 In (2 at 2.85 and 8 at 2.92 Å)", "In1": "2 Cu at 2.85 Å and 8 In at 3.11 Å", "In2": "2 Cu at 2.92 Å and 7 In at 3.06 to 3.27 Å"}, "lowest_mixture_of_other_formulas": [{"formula": "CuIn2", "space_group": "Fm-3m", "share_of_atoms": 0.5, "formation_energy_eV_per_atom": -0.078, "structure_is_by_analogy": true}, {"formula": "In", "space_group": "Cmce", "share_of_atoms": 0.5, "formation_energy_eV_per_atom": -0.019, "lies_below_the_elements_reference": true, "structure_is_by_analogy": true}], "energy_above_that_mixture_meV_per_atom": 63}, "notes_on_the_results": {"notes": ["No moments survive from a start with parallel spins.", "No value is given for the states at the Fermi level or the Sommerfeld coefficient, since the k-mesh may be too coarse for them."]}, "run_times": {"relaxation_and_ground_state": ["The learned potential PET-MAD, first guess at the structure, which DFT may not use (12 atoms): 15 s on 4 vCPUs (AMD EPYC).", "r²SCAN single point, 4 runs (12 atoms): from 11 s (5×5×5 k-mesh, light settings) to 21 s (7×7×7 k-mesh) on 4 vCPUs (Intel Xeon), summing to 63 s.", "r²SCAN relaxation, 2 runs (12 atoms): 12 s (128 k-points, 4 steps) and 19 s (7×7×7 k-mesh, 5 steps) on 16 vCPUs (Intel Xeon).", "r²SCAN single point with band energies (12 atoms, 200 k-points, bands at 90 k-points): 11 s on 16 vCPUs (Intel Xeon).", "Together these used 16 vCPU-minutes."]}}